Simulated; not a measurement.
{"formula": "IrCuAl2", "space_group": "Cmme", "property": "electric field gradients and quadrupole couplings", "method": {"name": "r²SCAN", "program": "dft", "known_error": "These runs use's own PAW data, which differ from the ground state's."}, "notes": ["The gradients are for atoms at rest. Vzz is the tensor's principal value of largest size. A coupling is the size of eQVzz/h, for the isotope's tabulated quadrupole moment Q (Stone, IAEA, INDC(NDS)-0833, 2021). A site's number counts its element's sites in the structure's order.", "Spin–orbit coupling is left out, which can move the gradients at and beside Ir. In our tests it moved some heavy elements' by next to nothing, and Bi's in Bi₂Se₃ by over half."], "caution": "Some of these results are doubtful; see the notes after them.", "structure": {"cell": {"a": 5.071, "b": 8.055, "c": 5.204}, "sites": [["Ir", "4g", 0, 0.25, 0.3195], ["Cu", "4a", 0.25, 0, 0], ["Al", "4b", 0.25, 0, 0.5], ["Al", "4g", 0, 0.25, 0.8279]], "relaxed_in": "r²SCAN", "starting_structure": "a calculated one from the Materials Project"}, "values": {"sites": {"Ir": {"Vzz_1e21_V_per_m2": -6.51, "asymmetry": 0.69, "Vzz_axis": "along b", "isotope": "191Ir", "quadrupole_coupling_size_MHz": 128, "highest_NQR_line_MHz": 69.0}, "Cu": {"Vzz_1e21_V_per_m2": -1.67, "asymmetry": 0.95, "isotope": "63Cu", "quadrupole_coupling_size_MHz": 8.86, "highest_NQR_line_MHz": 5.06}, "Al1": {"Vzz_1e21_V_per_m2": -2.49, "asymmetry": 0.68, "isotope": "27Al", "quadrupole_coupling_size_MHz": 8.84, "highest_NQR_line_MHz": 2.46}, "Al2": {"Vzz_1e21_V_per_m2": 2.28, "asymmetry": 0.38, "isotope": "27Al", "quadrupole_coupling_size_MHz": 8.09, "highest_NQR_line_MHz": 2.36}}}, "ground_state": {"method": "r²SCAN", "program": "dft", "energy_above_hull_meV_per_atom": 0, "magnetic_order": "none"}, "notes_on_the_results": {"notes": ["By Löwdin's projections in the DFT code, Ir's d orbitals hold 8.25 electrons, and dxy + dx²−y² − (dxz + dyz)/2 − dz² is +0.08, with z along the axis of Vzz. These counts move charge from anions to cations, so they compare only between sites with like neighbours, and to about 0.03 electron. A positive imbalance makes Vzz more positive, but uneven p orbitals, which aren't counted, often outweigh it.", "The gradient at Ir is less sure than the known error says.", "At Cu, Al1 and Al2, a coarser mesh of k-points may change the gradient by up to a quarter, or by 0.04 × 10²¹ V/m² where it is small.", "Where the asymmetry is near 1, Vzz's sign and axis say little."]}, "run_times": {"this_property": ["r²SCAN single point with electric field gradients (8 atoms, 3,840 k-points): 2.8 min on 4 vCPUs (Intel Xeon).", "r²SCAN single point with electric field gradients on a coarser k-mesh as a check (8 atoms, 1,792 k-points): 53 s on 4 vCPUs (Intel Xeon).", "r²SCAN single point (8 atoms, 864 k-points): 14 s on 4 vCPUs (AMD EPYC).", "Together these used 16 vCPU-minutes."]}}